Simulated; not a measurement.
{"step": "Ir(acac)(CO)2* + O* → Ir(CO)2* + CH3C(O)2CHC(CH3)O*", "covered_by": "O*, 14 in the cell, or 7.7 a nm²", "abbreviations": {"acac": "acetylacetonate, C5H7O2"}, "face": "Ir(211)", "about": "Part of a network of reactions for the thermal atomic layer deposition of Ir on itself. The slab was cut from the crystal at rev-vdW-DF2's lattice (a = 3.859 Å), and is 8.5 Å thick, with its lowest 50% of atoms held. It has (111) terraces three atoms wide, between (100) steps. In rev-vdW-DF2's tests of this slab with Cl, CO and an adatom, a finer k-mesh than the energies' moved an energy of adsorption by up to 0.008 eV (0.4%), a wider cell (where the site was the same) by 0.009 eV (0.5%), and more held layers by 0.02 eV (1.2%), where the percentages are of those energies' mean size.", "method": "Plane-wave PAW DFT in our DFT code. rev-vdW-DF2 made the structures and vibrations, from starts that learned potentials proposed, and r²SCAN+rVV10, optB88-vdW and RPBE are single points on those structures. optB88-vdW is close kin to rev-vdW-DF2, so their agreement shows little. RPBE has no dispersion, so it binds large fragments too weakly, to the slab and to each other. A star marks what is adsorbed. Energies are electronic, with no zero-point energy unless they say so. PET-MAD ran with D3 dispersion. The slab is Ir120, with its lowest 60 atoms held, in a cell of 1.82 nm² by 27.5 Å, with a dipole correction. Its k-mesh is 2×2 shifted for structures and 2×2 shifted for energies, which are extrapolated from a Gaussian smearing of 0.2 eV. Each energy had a search for lower electronic states. rev-vdW-DF2's also tested for a magnet, and the other methods have spin only where it found one. In a bond or a structure the slab's atoms are marked (s) and the layer's (l), and z is from the slab's highest atom under the layer alone. Atoms count as bonded within 1.22 times the sum of their covalent radii plus 0.1 Å, and hollows of different stacking aren't told apart. Wavenumbers are with the slab held still, so by the reduced mass the stretch of a bond to one of its atoms is too low, by up to about half where that atom is much the lighter. The layer is held still too, so the stretch of a heavy atom's bond to one of its light atoms can be several times too low. The layer's copies are spectators, and whatever the equation names is added to them. Every structure has that same count, which stay whole on the slab but are arranged anew, and its energy is taken against the layer alone, as its own search arranged it, which needn't be the lowest way. What is added can squeeze the spectators into the rest of a small cell, which can cost more than on a wide face at this coverage. Only a metal atom that is added, bare or in a complex, may bond to spectators, and not if one of its ligands is their like. Any other bond to one counts as another species, and so as another step. Whether such a layer would form, or last at a process's temperature, isn't tested here. Each reactant and product is at its lowest found, in a cell of its own with the whole layer. But Ir(acac)(CO)2* was sought by landing the free molecule, so a lower form may lie behind a barrier. A path may pass through such a form, and the values still count from the given one.", "the_layer_alone_in_rev-vdW-DF2": {"copies_by_their_bonds": {"O to 2 Ir": 10, "O to 3 Ir": 4}}, "search": "The learned potential PET-MAD began 64 scans, tried tops in 96 further arrangements of the spectators, and refined the lowest. DFT tried 2 of its lowest paths, and a lower one may exist. Moves between sites, of the spectators too, are taken to be faster than the step.", "known_errors": ["Against 15 barriers of small molecules on Ru, Rh, Ir and NiAl, derived from measurements (three are those of functionals that match molecular beams, one of them RPBE), the mean absolute error was 0.41 eV (46% of the mean size) in rev-vdW-DF2, 0.50 (55%) in r²SCAN+rVV10, 0.35 (39%) in optB88-vdW and 0.16 (18%) in RPBE. On average rev-vdW-DF2 put the 7 from the gas 0.56 eV (77%) too low, the 5 splittings on the surface 0.29 eV (31%) too low and the 3 recombinations 0.28 eV (22%) too high. In rev-vdW-DF2, 29 differences between them of over 0.2 eV (0.87 on average) were 58% off, and 86% had the right sign. So rev-vdW-DF2 missed our pass mark (0.2 eV and 25%, with differences under 50% off and 85% right in sign). RPBE met it. Trends between faces are barely tested. No measured case had a halogen, a precursor or a large ligand, or was on Mo or a silicide.", "In all 26 whole reactions that were checked against tabulated enthalpies (of metal halides, carbonyls and RuO₄), all four methods put the way from the gaseous precursor to the film too far uphill, by a mean 1.6 to 1.9 eV a molecule (47% to 57% of the mean size). Their spread doesn't show this error, and how it's shared among the steps is unknown.", "That check is of clean faces. Among spectators only two values were checked, water's binding among O on Ru and CO's barrier to burning among O on Rh (with 0.44 of a layer, against the measured 0.5), and the mean absolute error was 0.18 eV (20% of the mean size) in rev-vdW-DF2, 0.33 (37%) in r²SCAN+rVV10, 0.18 (21%) in optB88-vdW and 0.27 (30%) in RPBE. These are too few for a pass.", "A lower arrangement may exist. A fragment that is no step's reactant has seldom had such a start.", "Of 161 random states and tops on covered faces, a search twice as long from another seed found one lower by over 0.1 eV for 29 (18%), by 1.12 eV at most, and only a higher one for 25. It found one for 1 of the 2 that had none.", "In 14 random cases with no spin in the narrower cells, VASP's r²SCAN+rVV10 gave the saddles' heights over their two ends within 0.008 eV of this program's on average (1.0% of their mean size), and 0.04 eV at worst."], "outcome": "On the lowest proposed path DFT couldn't converge this step's saddle, so the barrier is only an estimate, which may be too high or too low. The top is no stationary point: DFT relaxed it with its reacting coordinates held where PET-MAD's path was highest, and with springs on any other bond within the adsorbate that was about to part. ", "in_rev-vdW-DF2": {"apart": {"Ir(acac)(CO)2*": "Ir to 5 Ir; O to 1 Ir; C to 1 Ir (×2)", "O*": "O to 3 Ir"}, "at_the_top": {"bonds_to_the_slab_Å": {"Ir1–Ir(s)": [2.57, 2.65, 2.7, 2.96], "O7–Ir(s)": [2.07], "C8–Ir(s)": [2.15], "C16–Ir(s)": [2.22], "O20–Ir(s)": [2.07, 2.09, 2.15]}, "own_bonds_Å": {"C2–C6": 1.49, "C6–O7": 1.27, "C6–C8": 1.46, "C8–C10": 1.55, "C10–C11": 1.5, "C10–O15": 1.22, "Ir1–C16": 1.95, "C16–O17": 1.17, "Ir1–C18": 1.9, "C18–O19": 1.15}, "bader_charge_e": -0.73, "bader_charges_e": {"Ir1": 0.33, "C2": 0.01, "C6": 0.8, "O7": -1.03, "C8": -0.14, "C10": 0.98, "C11": 0.01, "O15": -1.1, "C16": 0.86, "O17": -1.05, "C18": 1.0, "O19": -1.07, "O20": -0.76}, "work_function_eV": {"the_layer_alone": 6.82, "with_it": 6.02}, "wavenumbers_cm-1": "44 53 62 70 84 94 102 116 118 131 139 149 153 163 199 243 275 296 315 319 326 363 384 414 455 458 461 467 479 500 556 622 653 770 891 953 971 984 997 1047 1114 1183 1309 1336 1340 1389 1404 1411 1413 1479 1663 1877 2012 2913 2938 3002 3008 3021 3064 3083", "to_the_nearest_spectators_Å": ["C8–O(l) 2.45", "H14–O(l) 2.54", "H4–O(l) 2.68"]}}, "notes": ["Some of the clean face's values are from a cell of another width.", "On the clean face, the saddle's mode hardly changes the reacting Ir–O or C–O distance, so it's mainly another motion, such as a turn, a slide or an approach to the slab."], "doubts": ["Some of these results are doubtful; see the notes after them."], "notes_on_the_results": {"doubts": ["In rev-vdW-DF2 3 of 7 starts of Ir(acac)(CO)2* didn't stay as they were. The lowest of those became Ir(acac)(CO)* + CO*, 1.26 eV below the given state, which may be short-lived.", "On PET-MAD 10 of 56 starts of Ir(acac)(CO)2* broke up, so it may split where it reaches the slab, as most of those starts put it in a ready hole in the layer. Its state is only the lowest that stayed whole.", "On the clean face, the new bond has already formed in the minimum before the top. DFT didn't follow the way there, so the barrier may be too low."]}, "run_times": ["a search for a fragment's layers with the learned potential PET-MAD (158 atoms): 4,424 s on 16 vCPUs (AMD EPYC).", "anneals by molecular dynamics, and relaxations with a learned potential, and not DFT (134 atoms): 85 s on one shared H100.", "relaxations with a learned potential, and not DFT (134 atoms): 1 s on one shared H100.", "rev-vdW-DF2 relaxation of a slab in our DFT code, 4 runs (134 atoms): 183 to 268 s each on 16 vCPUs (AMD EPYC, Intel Xeon).", "rev-vdW-DF2 single point on a slab in our DFT code, with a search for lower electronic states, 4 runs (134 to 154 atoms): 111 to 2,027 s each on 16 vCPUs (AMD EPYC, Intel Xeon).", "a search for a fragment's poses with the learned potential PET-MAD (139 atoms): 2,344 s on 16 vCPUs (Intel Xeon).", "a search for a step's saddles with the learned potential PET-MAD, 2 runs (140 to 154 atoms): 4,351 to 9,853 s each on 16 vCPUs (Intel Xeon).", "a search for a fragment's poses among spectators with the learned potential PET-MAD (153 atoms): 2,388 s on 16 vCPUs (AMD EPYC).", "rev-vdW-DF2 search for a saddle and its ends in our DFT code, with the learned potential PET-MAD choosing the steps (154 atoms): 38,390 s on 16 vCPUs (Intel Xeon).", "r²SCAN+rVV10 single point on a slab in our DFT code, with a search for lower electronic states, 2 runs (134 to 154 atoms): 823 to 1,155 s each on 16 vCPUs (Intel Xeon).", "optB88-vdW single point on a slab in our DFT code, with a search for lower electronic states, 2 runs (134 to 154 atoms): 332 to 387 s each on 16 vCPUs (Intel Xeon).", "RPBE single point on a slab in our DFT code, with a search for lower electronic states, 2 runs (134 to 154 atoms): 167 to 224 s each on 16 vCPUs (Intel Xeon).", "rev-vdW-DF2 force constants of an adsorbate by finite differences in our DFT code, 4 runs (154 atoms): 1,596 to 5,007 s each on 16 vCPUs (AMD EPYC, Intel Xeon)."]}